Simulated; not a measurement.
{"material": "amorphous Ge₅₄Si₂₆Ti₂₀ oxide", "nominal_atomic_percent": {"Ge": 18.0, "O": 66.67, "Si": 8.67, "Ti": 6.67}, "how_its_cells_were_made": "The learned potential PET-MAD-S 1.6 cooled 6 melts of about 100 atoms (starting temperature 3500 to 4200 K) at 78 to 92 K/ps, with its pressure corrected to DFT's, to 45% of their starting temperature, and then to 300 K in a few ps. VASP, in r²SCAN+rVV10 without spin, then relaxed each glass's atoms and volume at 0 K. Springs kept the hot anions from pairing. So fast a quench leaves more disorder than a real glass has, and the composition may really crystallise or unmix.", "cell": "Number 1 of 6. One cell's values scatter about the glass's.", "atoms_in_the_cell": {"Ge": 18, "O": 68, "Si": 9, "Ti": 7}, "structure": {"method": "A learned potential's quench, last relaxed in r²SCAN+rVV10 by our DFT code.", "cubic_cell_side_angstrom": 11.254, "positions_angstrom": {"Ge": [[7.18, 7.97, 10.19], [7.94, 4.07, 6.65], [0.86, 7.99, 7.54], [9.35, 1.43, 8.74], [6.9, 8.42, 4.99], [7.01, 10.59, 8.87], [7.96, 4.34, 3.5], [11.11, 10.39, 5.62], [3.09, 4.36, 0.03], [6.08, 6.35, 7.55], [3.2, 5.77, 8.54], [4.52, 7.2, 2.99], [8.03, 5.77, 0.79], [10.77, 4.48, 0.06], [4.59, 0.07, 2.06], [1.62, 6.23, 2.11], [2.88, 9.93, 9.1], [0.62, 2.72, 6.87]], "O": [[11.16, 9.49, 7.07], [5.35, 5.69, 3.09], [8.26, 1.08, 1.55], [0.44, 6.34, 3.39], [1.41, 11.1, 5.14], [1.26, 7.68, 1.18], [2.33, 8.93, 7.83], [10.87, 3.15, 1.1], [3.61, 5.67, 10.28], [2.85, 6.65, 3.37], [8.37, 7.94, 4.16], [5.43, 8.32, 3.96], [10.19, 11.18, 9.16], [10.83, 8.62, 10.71], [10.83, 9.1, 4.28], [1.95, 1.84, 7.54], [9.76, 0.22, 5.62], [1.7, 10.74, 10.04], [4.78, 1.31, 0.85], [6.61, 3.58, 2.61], [2.51, 9.1, 3.92], [6.8, 7.43, 6.41], [1.25, 7.38, 5.9], [3.74, 8.78, 10.12], [6.06, 8.76, 0.02], [4.79, 2.09, 9.52], [6.72, 2.75, 11.09], [4.36, 6.65, 7.58], [3.95, 10.0, 1.16], [6.18, 10.92, 2.61], [8.36, 7.27, 0.01], [3.5, 0.3, 3.41], [4.2, 7.46, 1.28], [8.0, 9.26, 9.37], [2.42, 3.02, 10.41], [5.73, 0.91, 6.51], [5.76, 9.92, 7.83], [1.62, 6.45, 8.43], [8.77, 4.42, 11.04], [6.45, 0.21, 10.28], [7.8, 1.09, 4.12], [6.65, 6.7, 9.18], [8.28, 2.42, 6.11], [11.22, 4.51, 9.68], [7.14, 10.09, 5.47], [10.62, 7.17, 8.01], [9.32, 3.3, 3.49], [1.68, 4.88, 1.01], [8.67, 10.18, 2.93], [3.72, 0.02, 8.27], [4.23, 4.0, 1.3], [0.78, 4.46, 6.94], [8.46, 5.68, 2.46], [6.33, 5.42, 0.65], [8.03, 0.39, 7.88], [3.4, 4.09, 8.06], [3.93, 10.4, 5.76], [10.92, 0.06, 0.63], [8.06, 2.87, 8.75], [10.52, 2.33, 7.88], [10.03, 8.23, 1.99], [10.52, 6.1, 0.67], [0.17, 2.42, 5.23], [10.54, 1.02, 3.06], [9.28, 1.92, 10.57], [9.28, 4.92, 7.38], [6.44, 4.65, 7.39], [7.63, 4.9, 5.09]], "Si": [[10.92, 7.7, 0.76], [9.44, 8.85, 3.33], [4.76, 10.96, 7.02], [2.84, 10.56, 4.56], [4.47, 8.75, 0.31], [8.11, 3.05, 10.35], [7.7, 0.2, 2.77], [5.66, 1.55, 10.75], [5.61, 4.63, 1.88]], "Ti": [[10.06, 1.46, 1.36], [10.91, 5.37, 8.04], [3.15, 2.49, 8.8], [7.47, 0.6, 5.93], [1.21, 7.8, 4.25], [9.87, 1.88, 4.5], [11.19, 10.41, 10.39]]}}, "density": {"method": "The volume that VASP's r²SCAN+rVV10 gave after the learned potential's quench.", "known_error": "It was 4% from the measured density (root mean square) in 45 oxide glasses and dense films.", "g_per_cm3": 3.48}, "thermal_conductivity": {"method": "Calculated by the harmonic theory of Allen and Feldman, in r²SCAN+rVV10 without spin, by our plane-wave PAW DFT code. That relaxed the cell's atoms again at its volume, to 0.003 eV/Å, and found its force constants by perturbation theory, at 500 eV and Γ. They were interpolated to 4×4×4 wavevectors, with the long-ranged forces of the Born charges. A mode's diffusivity sums its couplings to the others by the heat flux, and we gave that sum's delta function a Gaussian's standard deviation of 1.2 meV, which is four spacings of the lower half of the modes. The modes have Bose–Einstein statistics, and the structure is frozen at every temperature. Anharmonicity, the long free paths of sound waves, any electrons' heat and a film's interfaces are left out.", "known_error": "It usually reads low, and it failed its check on films. For about 55 bulk oxide glasses at room temperature, it gave a median 0.8 of the measured value, and 0.65 to 1.1 for eight in ten. About a quarter of those were measured as diffusivities, which we multiplied by our own heat capacities. For 19 oxide and nitride films the median was 0.8 too, but that range was 0.5 to 1.6, and it predicted the changes between one laboratory's films no better than assuming none. In–Zn and In–Ga–Zn oxides read 0.45 to 0.75, and no oxide of Hf or Zr could be checked. Other temperatures are nearly unchecked, and the cold values can be much lower still, as Si₃N₄'s was at 100 K.", "at_300_k_w_per_m_k": 0.743, "along_x_y_and_z_at_300_k_w_per_m_k": [0.751, 0.694, 0.785], "by_temperature_w_per_m_k": {"100 K": 0.433, "150 K": 0.563, "200 K": 0.644, "250 K": 0.701, "300 K": 0.743, "400 K": 0.801, "500 K": 0.836, "600 K": 0.859}}, "dielectric_response": {"method": "Perturbation theory in r²SCAN+rVV10 by our DFT code, on a shifted 2×2×2 mesh, with the ions' part from the harmonic modes at Γ. One soft mode can dominate that part in a cell.", "known_error": "These weren't themselves checked against measurements. In 356 oxide cells both constants were a median 2% above those of a method in VASP, whose static constant erred by about 25% against measured oxides. That one was 1.6 to 1.8 times too high for five of nine films with much La or Zr, and only 0.4 to 0.6 of the four highest measured constants, those of Nb₂O₅, SrTa₂O₆, LaLuO₃ and a bismuth borate.", "electronic_dielectric_constant": 3.0, "static_dielectric_constant": 8.19, "mean_born_charges_e": {"Ge": 3.58, "O": -1.84, "Si": 3.46, "Ti": 4.24}}, "run_times": ["r²SCAN+rVV10 relaxation, perturbation theory with a field and Allen–Feldman sums in our DFT code (102 atoms): 644 s on 16 vCPUs (AMD EPYC)."]}